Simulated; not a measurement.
{"formula": "HfTi3N4", "space_group": "Pm-3m", "property": "lattice thermal conductivity", "of": {"temperature_K": 300}, "method": {"name": "the phonons' Boltzmann equation with three-phonon, four-phonon and isotope scattering but none by electrons, and wave-like tunnelling between branches, on forces from r²SCAN", "program": "The DFT code, phono3py 4.13 and FourPhonon 1.3, with our own scripts for the force constants", "known_error": "In our test on six metals, against the lattice's part in published calculations that have the electrons' scattering, three came within 15% and three were about 2 to 4 times too high, and four carbides and nitrides that we checked for their high values were 4 to 9 times too high."}, "notes": ["The conductivity is the ordered model's. Scattering by disorder is left out, so the disordered alloy's may be several times lower, above all where it mixes unlike masses.", "The conductivity is a mean over directions, for the perfect lattice as it is at 0 K, whether or not that survives to this temperature.", "The force constants were fitted to the forces in 62 randomly displaced supercells, without the long-range forces of Born charges, which need a gap.", "In r²SCAN the crystal has no gap, or one of under 0.1 eV. Heat that electrons carry, which is most of a good metal's, is left out, and so is their scattering of phonons. In our test, InAs, InSb and black phosphorus, whose calculated gaps are under 0.1 eV, came within 13% of their measured conductivities. Cu, TiC and θ-TaN came within 15% of the lattice's part in published calculations that have that scattering, but W was 4 times as high. Al was about 2 to 3.5 times as high as published even without it. TiN, HfN, TaC and NbC, which were checked for their high values, were 4 to 9 times as high as published lattice parts.", "The strongest bonds set the cubic forces' share, which says little of a loosely held atom.", "The carriers' medians are weighted by the heat that each mode carries, and that of the free path needn't be the product of the other two. These medians follow whichever modes still carry the heat, so more scattering can raise them.", "Branches are counted from the lowest at each wavevector.", "The phonons' mesh has 1,331 wavevectors, and a listed mode's share of the heat is that of all its equivalent wavevectors together. The modes nearest Γ also stand for the longer waves that the mesh misses, so their shares, and those of the lowest frequencies, depend on the mesh.", "Tunnelling between branches is in the conductivity, and is left out of the shares of the heat and of the medians. Tunnelling isn't calculated again for any figure in grains, with one isotope or without four-phonon scattering.", "The grains' walls are taken to scatter every phonon.", "The heat capacity and the diffusivity too are the vibrations' alone.", "The supercells' electrons are smeared by 0.2 eV, which weakens any anomaly that comes from the Fermi surface.", "Wavevectors q are in the reciprocal axes of the conventional cell.", "The values leave out spin–orbit coupling."], "caution": "Some of these results are doubtful; see the notes after them.", "values": {"conductivity_W_per_m_K": 24, "isotopically_pure_conductivity_W_per_m_K": 26, "conductivity_in_100_nm_grains_W_per_m_K": 12, "lattice_thermal_diffusivity_mm2_per_s": 7.7, "isochoric_heat_capacity_MJ_per_m3_K": 3.12, "heat_carriers": {"median_free_path_nm": 130, "median_speed_km_per_s": 3.7, "median_lifetime_ps": 35, "percent_of_heat_capacity_that_carries_half_the_heat": 0.95}, "frequency_below_which_heat_is_carried_cm-1": {"50%": 104, "90%": 187}, "percent_of_heat_by_frequency_cm-1": {"0 to 50": 18, "50 to 75": 8, "75 to 100": 21, "100 to 125": 16, "125 to 150": 13, "150 to 175": 10, "175 to 200": 8, "200 to 225": 2, "225 to 250": 1, "over 250": 4}, "percent_of_heat_by_branch": {"1": 37, "2": 14, "3": 29, "4": 5, "5": 6, "6": 2, "7 to 24": 6}, "modes_that_carry_the_most_heat": [{"branch": 3, "at": "q = (1/11, 1/11, 1/11)", "equivalent_wavevectors": 8, "frequency_cm-1": 90, "speed_km_per_s": 7.0, "lifetime_ps": 89, "percent_of_heat": 7.9}, {"branch": 2, "at": "q = (1/11, 0, 0)", "equivalent_wavevectors": 6, "frequency_cm-1": 32, "speed_km_per_s": 4.5, "lifetime_ps": 180, "percent_of_heat": 6.4}, {"branch": 1, "at": "q = (1/11, 0, 0)", "equivalent_wavevectors": 6, "frequency_cm-1": 32, "speed_km_per_s": 4.5, "lifetime_ps": 180, "percent_of_heat": 6.4}, {"branch": 1, "at": "q = (1/11, 1/11, 0)", "equivalent_wavevectors": 12, "frequency_cm-1": 45, "speed_km_per_s": 4.4, "lifetime_ps": 95, "percent_of_heat": 5.7}, {"branch": 1, "at": "q = (3/11, 1/11, 0)", "equivalent_wavevectors": 24, "frequency_cm-1": 94, "speed_km_per_s": 3.5, "lifetime_ps": 70, "percent_of_heat": 3.7}, {"branch": 1, "at": "q = (2/11, 1/11, 0)", "equivalent_wavevectors": 24, "frequency_cm-1": 70, "speed_km_per_s": 4.1, "lifetime_ps": 42, "percent_of_heat": 3.4}, {"branch": 1, "at": "q = (3/11, 2/11, 0)", "equivalent_wavevectors": 24, "frequency_cm-1": 105, "speed_km_per_s": 3.2, "lifetime_ps": 76, "percent_of_heat": 3.3}, {"branch": 3, "at": "q = (1/11, 1/11, 0)", "equivalent_wavevectors": 12, "frequency_cm-1": 76, "speed_km_per_s": 7.3, "lifetime_ps": 18, "percent_of_heat": 2.9}], "heat_capacity_weighted_anharmonic_linewidth_percent_of_frequency": 1.6, "cubic_forces_at_classical_thermal_displacements_percent_of_harmonic": 12, "four_phonon_percent_of_heat_carrying_phonons_scattering": 11, "tunnelling_percent_of_conductivity": 1}, "structure": {"cell": {"a": 4.325}, "sites": [["Hf", "1a", 0, 0, 0], ["Ti", "3c", 0, 0.5, 0.5], ["N", "1b", 0.5, 0.5, 0.5], ["N", "3d", 0.5, 0, 0]], "relaxed_in": "r²SCAN", "starting_structure": "an ordered model of a disordered alloy, made by putting other elements into a structure from the Materials Project or the Crystallography Open Database and relaxing it with the learned potential PET-OMat"}, "ground_state": {"method": "r²SCAN", "program": "dft", "energy_above_hull_meV_per_atom": 37, "magnetic_order": "none"}, "notes_on_the_results": {"notes": ["Its phonons live so long that scattering by electrons, which is left out, may well dominate. So the conductivity may be several times too high, and fall too fast with temperature.", "The conductivity would be 18% higher without four-phonon scattering, and unchanged in the relaxation-time approximation.", "Our own correction for the longest sound waves, which phono3py's mesh samples poorly, gives 11% of the conductivity.", "A separate calculation of its harmonic spectrum, by frozen waves, found no imaginary mode at its own wavevectors.", "The remaining notes are on the crystal's structure and ground state.", "Another structure of this formula, one from Alexandria in space group Cmmm, lies 6 meV per atom below the crystal."]}, "run_times": {"this_property": ["Drawing of randomly displaced supercells: 1 s on 4 vCPUs (AMD EPYC).", "r²SCAN single point, 66 runs: from 10 s (24 atoms, 72 k-points) to 60 s (40 atoms, 48 k-points) on 16 vCPUs, summing to 25 min.", "phono3py and FourPhonon, phonon Boltzmann transport with three-phonon scattering and randomly sampled four-phonon processes, after a fit of force constants to given forces (8 atoms, 1,331 three-phonon q-points): 69 s on 16 vCPUs (AMD EPYC).", "Together these used 7.0 vCPU-hours."]}}